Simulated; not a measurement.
{"formula": "CaGaO(BO3)", "space_group": "Ccc2", "property": "electric field gradients and quadrupole couplings", "method": {"name": "r²SCAN", "program": "dft", "known_error": "In our tests on 74 crystals, 83 quadrupole couplings of various elements lay typically 10% from the measured ones, and within 25% four times in five, though small ones can be far off."}, "notes": ["The gradients are for atoms at rest. Vzz is the tensor's principal value of largest size. A coupling is the size of eQVzz/h, for the isotope's tabulated quadrupole moment Q (Stone, IAEA, INDC(NDS)-0833, 2021). A site's number counts its element's sites in the structure's order.", "The remaining notes are on the crystal's structure and ground state.", "The gap in r²SCAN is typically 20 to 30% too narrow, by our tests."], "caution": "Some of these results are doubtful; see the notes after them.", "structure": {"cell": {"a": 8.302, "b": 15.485, "c": 5.846}, "sites": [["Ca", "8d", 0.1421, 0.0909, 0], ["Ga", "8d", 0.0178, 0.2941, 0.2731], ["B", "8d", 0.24, 0.3917, 0.5401], ["O", "8d", 0.0368, 0.2288, 0.0182], ["O", "8d", 0.129, 0.0569, 0.5735], ["O", "8d", 0.1528, 0.3701, 0.7333], ["O", "8d", 0.1971, 0.3641, 0.3229]], "relaxed_in": "r²SCAN", "starting_structure": "a measured one from the Crystallography Open Database"}, "values": {"sites": {"Ca": {"Vzz_1e21_V_per_m2": -2.89, "asymmetry": 0.85, "isotope": "43Ca", "quadrupole_coupling_size_MHz": 2.86, "highest_NQR_line_MHz": 0.564}, "Ga": {"Vzz_1e21_V_per_m2": -3.76, "asymmetry": 0.95, "Vzz_axis": "at 32° to its shortest bond (to O)", "isotope": "69Ga", "quadrupole_coupling_size_MHz": 15.6, "highest_NQR_line_MHz": 8.87}, "B": {"Vzz_1e21_V_per_m2": 2.6, "asymmetry": 0.24, "isotope": "11B", "quadrupole_coupling_size_MHz": 2.55, "highest_NQR_line_MHz": 1.29}, "O1": {"Vzz_1e21_V_per_m2": -7.52, "asymmetry": 0.59, "isotope": "17O", "quadrupole_coupling_size_MHz": 4.65, "highest_NQR_line_MHz": 1.32}, "O2": {"Vzz_1e21_V_per_m2": -4.56, "asymmetry": 0.93, "isotope": "17O", "quadrupole_coupling_size_MHz": 2.82, "highest_NQR_line_MHz": 0.755}, "O3": {"Vzz_1e21_V_per_m2": 7.08, "asymmetry": 0.02, "isotope": "17O", "quadrupole_coupling_size_MHz": 4.38, "highest_NQR_line_MHz": 1.31}, "O4": {"Vzz_1e21_V_per_m2": 6.91, "asymmetry": 0.25, "isotope": "17O", "quadrupole_coupling_size_MHz": 4.28, "highest_NQR_line_MHz": 1.27}}}, "ground_state": {"method": "r²SCAN", "program": "dft", "energy_above_hull_meV_per_atom": 10, "magnetic_order": "none"}, "notes_on_the_results": {"notes": ["By Löwdin's projections, Ga's p orbital along the axis of Vzz holds 0.40 electrons, and the two across it 0.41 each on average. These counts move charge from anions to cations, so they compare only between sites with like neighbours, and to about 0.03 electron. In our tests an imbalance of under 0.2 electron followed the gradient poorly.", "Where the asymmetry is near 1, Vzz's sign and axis say little."]}, "run_times": {"this_property": ["r²SCAN single point with electric field gradients (28 atoms, 120 k-points): 18 s on 16 vCPUs (Intel Xeon).", "r²SCAN single point (28 atoms, 120 k-points): 18 s on 16 vCPUs (AMD EPYC).", "Together these used 9.6 vCPU-minutes."]}}